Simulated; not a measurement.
{"material": "amorphous SiO₂/largely crystalline HfO₂ with an oxide layer of 50% Lu and 50% V", "family": "dipole layers between amorphous silica and largely crystalline hafnia", "design": {"dopant": "V", "codopant": "Lu", "share": 50}, "added_cations_1e14_per_cm2": {"Lu": 3.63, "V": 3.63}, "method": "Learned potentials made this structure. NEP89 quenched the two films, and PET-MAD relaxed them, and then, with every mass set to 25 u, melted the middle of the stack at 5000 K, held it at 3200 K for 4.5 ps, cooled it to 1400 K in 9 ps and then to 100 K, and relaxed it. r²SCAN at 500 eV (PAW, Γ point, dipole correction) then relaxed it for up to 12 steps, towards 0.12 eV/Å. Atoms tagged 0 stayed where the potentials put them, and those tagged 2 moved as one body. The undoped stacks' and crystalline oxides' values were calculated beforehand in the DFT code, with the same PAW files. A threshold shift is the vacuum step of a blank, which is the same stack with a layer of HfO₂, less this stack's.", "check_against_measurements": "This method missed its check: for six elements, differences between mean shifts were 0.32 V off, where 0.25 was allowed and predicting no change gives 0.44. That supports a large change's direction, and not its size. The other quantities are unchecked. No measured shift was compared for Lu. No measured shift was compared for V.", "limits": "There is no silicon channel, gate metal or fixed charge, and the layer was put at the interface by hand. The potentials have no explicit long-range electrostatics. PET-MAD's energies favour large dipoles more than r²SCAN's do, so it probably exaggerates differences between layers. The slab's free faces can set its gap. The melt's height is fixed by an assumed volume for each oxide, which the added thickness mostly repeats.", "note": "This is one small glass. Its step scatters from glass to glass by 0.6 to 1.2 V, depending on the layer, so only the mean of many is a prediction. A state's shares are as the DFT code divides it among the atoms, and another division would give other shares.", "zero_of_the_shifts": "The blank only adds HfO₂ to HfO₂, which should shift nothing, yet its vacuum step lies 0.26 ± 0.05 V from that of the stack with no layer, for an unknown cause. So the zero of these shifts is unsure by about that much, and those from the blank were mostly more negative than the measured ones. This layer's mean shift is negative from the blank and positive from the stack with no layer, so the calculation doesn't show which way it moves a threshold.", "threshold_shift_of_all_cells_V": {"mean": -0.132, "standard_error": 0.076, "cells": 128, "mean_from_the_stack_with_no_layer": 0.132}, "r2SCAN": {"vacuum_step_hafnia_less_silica_eV": -2.129, "slab_gap_eV": 2.723, "highest_filled_state_shares": {"Si": 0.02, "O": 0.83, "Hf": 0.02, "Lu": 0.12, "V": 0.0}, "lowest_empty_state_shares": {"Si": 0.01, "O": 0.26, "Hf": 0.03, "Lu": 0.02, "V": 0.68}, "threshold_shift_V": 0.334, "largest_force_left_eV_per_angstrom": 0.174, "dopants": {"Lu": {"effective_coordination_number": 4.6, "oxygen_bond_angstrom": 2.137, "share_of_its_oxygens_on_Si": 0.35, "share_of_its_oxygens_on_Hf": 0.24}, "V": {"effective_coordination_number": 3.98, "oxygen_bond_angstrom": 1.713, "share_of_its_oxygens_on_Si": 0.06, "share_of_its_oxygens_on_Hf": 0.5}}, "Si_O_Si_bridges": 43, "oxygens_on_one_Si": 10, "O_O_bonds": 0}, "structure_from_the_learned_potentials": {"cell_angstrom": [10.5, 10.5, 30.0], "elements": "Si O O Si O O Si O O O O O O O O O O O Si Si O Si O O O O Si Si O O Si O O Si Si O Si O Si Si O O O O Si Si O O O O O O O Si Si O O O Si Si Si O O Si O O O Si O O O Si O O O O Hf O O O O Hf O O O O Hf O O O O O O Hf O Hf O O Hf O O O O Hf Hf Hf Hf Hf O Hf Hf Hf Hf O Hf Hf Hf O Hf O O O O Hf O Hf O O O O O O O O O O Hf O O Hf O Hf O O O O Lu O O Lu O V O Lu V O Lu O O O O O O O O O V V", "tags": "001001101000110110010000100110111011001001111000011011011100100101110101111211211112112222121222212212221121211121221122111221112212122211222112111111111111111111111111", "positions_angstrom": [[9.808, 4.388, 6.255], [6.827, 3.411, 8.049], [9.568, 6.602, 12.361], [0.954, 9.727, 6.702], [6.502, 7.398, 5.706], [4.85, 6.754, 10.163], [2.964, 4.478, 9.42], [2.878, 5.903, 8.611], [8.559, 7.441, 10.047], [0.759, 0.532, 5.717], [5.803, 4.938, 6.258], [9.678, 7.114, 7.71], [4.857, 6.394, 12.809], [4.568, 0.017, 11.214], [9.866, 4.404, 7.87], [2.993, 8.356, 9.382], [9.066, 1.472, 12.098], [4.779, 7.23, 7.543], [6.358, 0.833, 6.69], [8.724, 0.063, 11.374], [8.28, 4.0, 5.861], [10.03, 7.358, 6.147], [0.396, 3.266, 5.762], [7.738, 0.859, 7.589], [6.048, 4.079, 10.727], [0.888, 8.255, 6.021], [6.811, 3.658, 6.452], [9.895, 6.888, 10.837], [2.079, 9.915, 11.333], [4.859, 0.7, 7.406], [10.468, 4.18, 9.341], [2.846, 7.438, 11.823], [6.068, 1.948, 12.316], [3.263, 0.778, 7.841], [5.799, 3.258, 9.321], [3.232, 4.888, 11.019], [3.914, 7.117, 8.886], [10.159, 9.804, 7.724], [5.93, 0.848, 11.129], [6.037, 6.415, 6.902], [4.265, 3.652, 8.868], [0.102, 3.613, 12.561], [5.943, 1.703, 9.745], [1.549, 3.72, 9.296], [4.026, 6.245, 11.462], [0.844, 1.93, 6.567], [7.196, 6.24, 8.06], [6.655, 10.052, 5.709], [10.175, 5.834, 5.58], [2.805, 1.904, 11.866], [10.467, 5.584, 10.103], [2.39, 1.992, 7.13], [0.568, 7.982, 10.548], [3.092, 0.647, 10.976], [7.415, 8.677, 6.104], [9.232, 9.412, 12.346], [9.516, 3.184, 10.185], [3.039, 0.978, 9.401], [9.21, 0.554, 8.236], [8.287, 7.394, 8.478], [9.938, 4.376, 19.732], [6.299, 2.237, 5.846], [8.869, 8.301, 5.459], [2.068, 8.437, 10.718], [10.222, 1.77, 7.767], [8.021, 3.825, 12.359], [7.12, 10.303, 11.225], [6.458, 3.52, 12.227], [7.6, 8.695, 7.746], [9.188, 0.26, 9.818], [2.43, 9.941, 7.37], [9.343, 3.041, 11.815], [6.418, 2.676, 20.402], [4.514, 6.475, 15.326], [6.262, 5.418, 20.546], [6.282, 9.039, 24.53], [6.359, 4.154, 18.86], [1.677, 10.118, 16.209], [2.783, 9.042, 24.532], [8.422, 3.955, 19.202], [10.232, 2.984, 20.57], [9.487, 9.908, 19.035], [5.714, 4.119, 13.543], [4.528, 6.636, 22.527], [4.525, 3.217, 18.932], [8.571, 1.323, 18.857], [4.526, 2.639, 24.103], [9.78, 6.6, 24.488], [1.03, 9.361, 22.718], [2.78, 3.787, 24.541], [6.353, 7.948, 20.452], [6.277, 1.346, 24.474], [4.691, 0.614, 18.52], [2.78, 10.476, 22.998], [1.022, 1.391, 22.518], [6.282, 10.477, 23.001], [4.526, 1.386, 22.518], [2.4, 2.576, 17.678], [9.781, 10.48, 23.004], [9.782, 9.044, 24.536], [9.614, 5.521, 20.83], [4.531, 9.359, 22.712], [8.03, 1.39, 22.522], [4.532, 7.893, 24.108], [1.211, 1.342, 20.449], [8.345, 2.123, 20.588], [1.027, 2.638, 24.108], [4.316, 2.195, 17.074], [6.275, 3.787, 24.531], [2.684, 4.287, 19.194], [8.148, 6.991, 20.443], [7.719, 1.053, 17.006], [8.033, 7.893, 24.109], [6.008, 0.118, 20.794], [6.278, 5.227, 23.007], [2.779, 5.228, 23.014], [4.578, 6.686, 20.402], [2.648, 2.777, 20.49], [1.031, 7.895, 24.113], [9.778, 1.348, 24.479], [4.417, 1.142, 15.363], [5.11, 9.495, 13.537], [9.484, 1.473, 16.342], [9.78, 5.23, 23.015], [8.033, 6.639, 22.526], [0.961, 1.445, 16.621], [9.769, 0.447, 20.902], [2.866, 0.276, 20.865], [8.031, 4.113, 22.721], [8.034, 9.362, 22.716], [2.958, 5.463, 20.827], [2.78, 6.6, 24.484], [7.548, 9.82, 18.211], [2.776, 1.345, 24.469], [1.029, 4.114, 22.726], [6.283, 6.597, 24.479], [5.78, 9.422, 19.159], [1.874, 7.41, 16.974], [4.525, 4.11, 22.716], [8.028, 2.641, 24.108], [9.777, 3.79, 24.54], [4.543, 1.597, 20.389], [9.366, 8.445, 20.315], [1.026, 6.641, 22.53], [4.202, 8.994, 15.83], [6.038, 7.877, 17.558], [3.955, 7.311, 17.265], [2.988, 4.843, 13.876], [7.968, 7.228, 15.547], [1.902, 3.109, 13.226], [1.572, 2.224, 15.028], [4.494, 4.888, 14.562], [4.353, 3.887, 15.934], [9.137, 7.954, 13.772], [7.326, 6.824, 17.053], [4.058, 8.26, 19.269], [3.777, 7.888, 13.86], [4.219, 5.641, 18.615], [0.505, 8.129, 14.736], [10.017, 8.891, 17.324], [6.83, 10.359, 15.609], [8.358, 6.725, 18.427], [0.694, 0.54, 18.688], [6.423, 2.53, 17.334], [6.641, 5.26, 17.128], [0.712, 4.64, 18.806], [0.871, 8.605, 16.328], [5.208, 10.153, 15.072]]}, "structure_after_r2SCAN": {"cell_angstrom": [10.5, 10.5, 30.0], "elements": "Si O O Si O O Si O O O O O O O O O O O Si Si O Si O O O O Si Si O O Si O O Si Si O Si O Si Si O O O O Si Si O O O O O O O Si Si O O O Si Si Si O O Si O O O Si O O O Si O O O O Hf O O O O Hf O O O O Hf O O O O O O Hf O Hf O O Hf O O O O Hf Hf Hf Hf Hf O Hf Hf Hf Hf O Hf Hf Hf O Hf O O O O Hf O Hf O O O O O O O O O O Hf O O Hf O Hf O O O O Lu O O Lu O V O Lu V O Lu O O O O O O O O O V V", "tags": "001001101000110110010000100110111011001001111000011011011100100101110101111211211112112222121222212212221121211121221122111221112212122211222112111111111111111111111111", "positions_angstrom": [[9.808, 4.388, 6.255], [6.827, 3.411, 8.049], [9.92, 6.759, 12.352], [0.954, 9.727, 6.702], [6.502, 7.398, 5.706], [4.84, 6.745, 10.166], [2.979, 4.488, 9.436], [2.878, 5.903, 8.611], [8.594, 7.443, 10.054], [0.759, 0.532, 5.717], [5.803, 4.938, 6.258], [9.678, 7.114, 7.71], [4.837, 6.551, 12.812], [4.638, 0.036, 11.227], [9.866, 4.404, 7.87], [3.059, 8.405, 9.362], [9.117, 1.562, 12.122], [4.779, 7.23, 7.543], [6.358, 0.833, 6.69], [8.823, 0.147, 11.398], [8.28, 4.0, 5.861], [10.03, 7.358, 6.147], [0.396, 3.266, 5.762], [7.738, 0.859, 7.589], [6.121, 4.107, 10.676], [0.888, 8.255, 6.021], [6.811, 3.658, 6.452], [10.001, 6.981, 10.775], [2.148, 9.982, 11.355], [4.859, 0.7, 7.406], [10.494, 4.232, 9.335], [2.833, 7.517, 11.797], [6.155, 2.011, 12.317], [3.263, 0.778, 7.841], [5.812, 3.252, 9.313], [3.224, 4.927, 11.076], [3.914, 7.117, 8.886], [10.159, 9.804, 7.724], [6.01, 0.872, 11.163], [6.037, 6.415, 6.902], [4.265, 3.652, 8.868], [0.207, 3.657, 12.585], [5.976, 1.706, 9.762], [1.567, 3.732, 9.321], [3.999, 6.334, 11.482], [0.844, 1.93, 6.567], [7.196, 6.24, 8.06], [6.655, 10.052, 5.709], [10.175, 5.834, 5.58], [2.941, 2.0, 11.809], [10.556, 5.659, 10.061], [2.39, 1.992, 7.13], [0.612, 8.116, 10.391], [3.176, 0.697, 10.971], [7.415, 8.677, 6.104], [9.492, 9.55, 12.343], [9.548, 3.278, 10.223], [3.071, 0.983, 9.399], [9.21, 0.554, 8.236], [8.287, 7.394, 8.478], [10.749, 4.707, 19.652], [6.299, 2.237, 5.846], [8.869, 8.301, 5.459], [2.111, 8.529, 10.671], [10.222, 1.77, 7.767], [8.085, 3.907, 12.388], [7.222, 10.347, 11.305], [6.53, 3.585, 12.179], [7.6, 8.695, 7.746], [9.221, 0.319, 9.827], [2.43, 9.941, 7.37], [9.416, 3.123, 11.851], [7.221, 3.036, 20.335], [4.821, 6.851, 15.218], [7.122, 5.764, 20.509], [7.13, 9.392, 24.456], [7.142, 4.497, 18.786], [2.448, 10.467, 16.154], [3.632, 9.395, 24.458], [9.233, 4.282, 19.13], [11.053, 3.308, 20.476], [10.272, 10.275, 18.896], [5.679, 4.257, 13.382], [5.377, 6.989, 22.453], [5.314, 3.54, 18.879], [9.25, 1.616, 18.796], [5.375, 2.991, 24.029], [10.628, 6.953, 24.414], [1.878, 9.714, 22.644], [3.628, 4.14, 24.467], [7.21, 8.297, 20.365], [7.126, 1.698, 24.4], [5.527, 0.957, 18.463], [3.629, 10.829, 22.924], [1.871, 1.744, 22.444], [7.13, 10.83, 22.927], [5.374, 1.739, 22.444], [3.162, 2.9, 17.596], [10.63, 10.833, 22.93], [10.63, 9.397, 24.462], [10.444, 5.851, 20.759], [5.38, 9.712, 22.638], [8.879, 1.742, 22.448], [5.38, 8.245, 24.034], [2.025, 1.661, 20.37], [9.149, 2.461, 20.502], [1.876, 2.991, 24.034], [5.086, 2.573, 16.991], [7.123, 4.14, 24.457], [3.504, 4.629, 19.15], [8.997, 7.342, 20.37], [8.406, 1.343, 16.891], [8.881, 8.246, 24.035], [6.853, 0.454, 20.714], [7.127, 5.58, 22.933], [3.627, 5.581, 22.94], [5.448, 7.024, 20.349], [3.45, 3.111, 20.414], [1.879, 8.248, 24.039], [10.627, 1.701, 24.405], [4.894, 1.474, 15.344], [5.359, 9.752, 13.558], [10.219, 1.652, 16.338], [10.629, 5.583, 22.941], [8.882, 6.992, 22.452], [1.713, 1.803, 16.54], [10.59, 0.784, 20.81], [3.692, 0.618, 20.793], [8.879, 4.466, 22.647], [8.883, 9.714, 22.642], [3.804, 5.807, 20.763], [3.629, 6.952, 24.41], [8.336, 10.104, 18.048], [3.624, 1.698, 24.395], [1.878, 4.467, 22.652], [7.132, 6.95, 24.405], [6.598, 9.759, 19.075], [2.647, 7.845, 17.133], [5.374, 4.463, 22.642], [8.877, 2.994, 24.034], [10.626, 4.142, 24.466], [5.374, 1.934, 20.306], [10.194, 8.802, 20.169], [1.875, 6.994, 22.456], [4.877, 9.38, 16.01], [6.856, 8.15, 17.452], [4.763, 7.597, 17.23], [3.117, 5.07, 14.132], [8.872, 7.508, 15.498], [2.152, 3.432, 13.024], [2.081, 2.524, 14.859], [4.716, 5.219, 14.51], [4.967, 4.321, 15.96], [10.002, 8.175, 13.762], [8.164, 7.114, 16.989], [4.906, 8.587, 19.219], [3.892, 8.227, 13.844], [5.13, 5.943, 18.589], [1.606, 8.378, 14.594], [10.768, 9.215, 17.13], [7.355, 10.76, 15.503], [9.185, 7.01, 18.365], [1.474, 0.871, 18.602], [7.183, 2.887, 17.249], [7.463, 5.568, 17.024], [1.535, 4.982, 18.742], [1.706, 8.943, 16.285], [5.703, 10.481, 15.036]]}, "run_times": ["melt and quench of 2 cells with the learned potential PET-MAD, 64 runs (168 atoms): 2,407 to 5,410 s each on 4 vCPUs (AMD EPYC, Intel Xeon).", "r²SCAN relaxation, 128 runs (168 atoms): 108 to 1,601 s each on 16 vCPUs (AMD EPYC, Intel Xeon).", "HSE06 single point, 4 runs (168 atoms): 664 to 1,218 s each on 16 vCPUs (AMD EPYC, Intel Xeon)."]}